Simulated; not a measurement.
{"formula": "Sc5ZrAl4", "space_group": "P4/mmm", "property": "magnetic ground state among collinear orders", "method": {"name": "r²SCAN", "program": "dft", "known_error": "On metals with no moment on V to Ni or in an f shell in our tests, it told rightly whether a magnet has a net moment or is an antiferromagnet in 4 of 7, gave moments to 7 of 18 that have no magnetic order, and made weak magnets' moments several times too large. Its competing phases and elements may have used any of our builds. Put on one zero, their energies agreed within 0.13 meV per atom in nine of ten, but about one magnetic run in fifty ended in another state."}, "notes": ["The moments are spins alone, and a site's is that within a sphere whose radius is about 0.4 of its atom's shortest bond."], "caution": "Some of these results are doubtful; see the notes after them.", "structure": {"cell": {"a": 3.356, "c": 17.892}, "sites": [["Sc", "1a", 0, 0, 0], ["Sc", "2g", 0, 0, 0.1898], ["Sc", "2g", 0, 0, 0.3825], ["Zr", "1d", 0.5, 0.5, 0.5], ["Al", "2h", 0.5, 0.5, 0.0947], ["Al", "2h", 0.5, 0.5, 0.286]], "relaxed_in": "r²SCAN", "starting_structure": "a calculated one from the Alexandria database"}, "values": {"magnetic_order": "antiferromagnetic", "kind_of_order_is_decided_in_this_method": false, "net_moment_μB_per_formula_unit": 0.0, "site_moments_μB": {"Zr": [0.22, -0.22]}, "list_of_orders": [{"order": "the ground state's order (spins opposed in all of the Zr–Zr pairs at 3.36 Å and none at 17.89 Å)", "energy_meV_per_magnetic_atom": -5.1}, {"order": "no moments", "energy_meV_per_magnetic_atom": 0}]}, "ground_state": {"method": "r²SCAN", "program": "dft", "energy_above_hull_meV_per_atom": 49}, "notes_on_the_results": {"notes": ["By their coarse meshes of k-points, the list's energies can be several meV off.", "The magnetic order is undecided, since the lowest states are too close to rank with confidence. The values are for one of them. Spins are opposed in all of the Zr–Zr pairs at 3.36 Å and in none at 4.75 Å. The spins form alternating (110) layers, 2.4 Å apart. Only some starts reach its moments, and DFT often gives such a metal moments that the real one lacks, so this one's may not be real.", "This is the lowest state found from 12 collinear starts. The list's distances and energies, per Zr, are from rougher runs with fewer k-points, on the structure relaxed from parallel spins. With the full k-points, and relaxed only where that promised a gain, this state lies 0.7 meV per Zr below the state without moments. Relaxing this order promised next to no gain, so its structure is the one to which the parallel start relaxed."]}}